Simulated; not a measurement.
{"formula": "BaPH", "space_group": "R3m", "property": "band gap", "method": {"name": "HSE06, without phonons or spin–orbit coupling, but for the values that name the coupling", "program": "dft", "known_error": "In our tests on 150 semiconductors to which it gave 1 to 4 eV, HSE06 missed the measured gap by 0.3 eV on average, and was up to about 1 eV too narrow in ionic ones."}, "notes": ["Coordinates of k are in the reciprocal axes of the conventional cell."], "values": {"band_gap_eV": 1.5, "gap_type": "indirect", "valence_top_at": "Γ", "conduction_bottom_at": "zone-boundary point k = (0, 0.5, 1)", "least_direct_gap_eV": 1.97, "least_direct_gap_at": "zone-boundary point k = (0, 0.5, 1)", "band_gap_with_spin_orbit_eV": 1.47}, "structure": {"cell": {"a": 4.924, "c": 10.667}, "sites": [["Ba", "3a", 0, 0, 0], ["P", "3a", 0, 0, 0.4968], ["H", "3a", 0, 0, 0.3617]], "relaxed_in": "r²SCAN", "starting_structure": "a calculated one from the Open Quantum Materials Database"}, "ground_state": {"method": "r²SCAN", "program": "dft", "energy_above_hull_meV_per_atom": 0, "band_gap_eV": 1.08, "magnetic_order": "none"}, "notes_on_the_results": {"notes": ["The gap with spin–orbit coupling is HSE06's, less the 0.03 eV that the coupling takes from the gap in r²SCAN on this structure."]}, "run_times": {"this_property": ["HSE06 single point (3 atoms, 6×6×6 k-mesh): 9 s on 16 vCPUs (Intel Xeon).", "r²SCAN+SOC single point with band energies (3 atoms, 5×5×5 k-mesh, with a search for the band edges over many further k-points): 7 s on 4 vCPUs (AMD EPYC).", "Together these used 2.9 vCPU-minutes.", "Of these, the runs added for a study of the band edges with spin–orbit coupling (methods run: r²SCAN+SOC) used 28 vCPU-seconds.", "A calculation may also rest on runs that weren't added for it."]}}